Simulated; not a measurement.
{"formula": "VSe2", "space_group": "C2/m", "property": "the optical frequencies, with the atoms that move in each", "method": {"name": "lattice dynamics at Γ, starting from the crystal as relaxed in HSE06+D3", "program": "our DFT code", "run_in": "HSE06+D3", "as_run": ["Our DFT code calculated the vibrations at Γ from displacements in HSE06+D3, for the relaxed crystal, in its magnetic order. No second code here has checked a metal's vibrations in a hybrid."], "in_general": "The harmonic frequencies at the zone centre of the primitive cell are calculated in the ground state's own method and magnetic order, for a metal or an insulator. They leave out the longitudinal shift, anharmonicity and the rest of the zone, so they can't show that a crystal is stable. Against 15 or more crystals' measurements, r²SCAN's and HSE06's highest frequency was typically 2 or 3% off, more if soft. Our DFT code gives the force constants, or VASP the forces on displaced atoms, from which our own scripts take them. The scripts impose the crystal's symmetry and the acoustic sum rule, and find the modes."}, "values": {"lowest_optical_vibration_at_Γ_in_cm⁻¹": 123, "highest_vibration_at_Γ_without_the_longitudinal_shift_in_cm⁻¹": 326}, "structure": {"cell": {"a": 5.619, "b": 3.506, "c": 5.792, "beta": 90.51}, "sites": [["V", "2a", 0, 0, 0], ["Se", "4i", 0.3322, 0, 0.7369]], "relaxed_in": "HSE06+D3", "starting_structure": "a calculated one from the Materials Project"}, "notes_on_the_results": {"notes": ["Our DFT code calculated the vibrations at Γ from displacements in HSE06+D3, for the relaxed crystal, in its magnetic order. No second code here has checked a metal's vibrations in a hybrid.", "Optical vibrations at Γ in cm⁻¹, each with the element that has the largest share of its kinetic energy: 123 (76% V), 150 (100% Se), 150 (100% Se), 203 (76% V), 221 (100% Se), 326 (76% V).", "Each element's frequency in cm⁻¹, if one of its atoms moved in every primitive cell, all in step, with the other atoms held, as a root mean square over sites and directions: V 202 and Se 149. That leaves out the forces between an atom and its own copies, the nearest 3.3 Å away, so an atom that moved alone could be far faster. The root mean square of all the frequencies at Γ, with the three acoustic ones as zero, is 169 cm⁻¹."]}, "run_times": {"this_calculation": ["Our DFT code, HSE06+D3 finite-difference Γ-point phonons with their ground state (6 atoms, 720 k-points, spin-polarised): 93 min on 32 vCPUs (AMD EPYC).", "Our DFT code, r²SCAN+rVV10 single point with band energies (6 atoms, 720 k-points, bands at 551 k-points, spin-polarised): 42 s on 16 vCPUs (Intel Xeon).", "Together these used 50 vCPU-hours."]}}